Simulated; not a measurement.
{"formula": "RhZn2", "space_group": "Pnma", "property": "relaxed structure and formation energy", "method": {"name": "r²SCAN", "program": "dft", "known_error": "On alloys and other crystals with few anions or none in our tests, it missed measured formation enthalpies by 0.05 eV per atom and volumes by 1.5% on average. Its competing phases and elements may have used any of our builds. Put on one zero, their energies agreed within 0.13 meV per atom in nine of ten, but about one magnetic run in fifty ended in another state."}, "notes": ["A learned potential took the relaxation's first steps, and DFT finished it. No distortion of lower symmetry was looked for, except any that an order of spins or orbitals brings, so the crystal may be unstable against one.", "The hull is built from a list of measured and predicted phases of these elements, in the same method. Most of those were relaxed by a learned potential and then loosely by DFT, which in a few left the potential's cell as it was.", "In our tests the cohesive energies of 22 transition metals missed by 0.4 eV per atom on average, and a compound carries its elements' errors in proportion.", "The states at the Fermi level are averaged over about 0.1 eV.", "A label such as Zn1 counts that element's sites, in the structure's order.", "The formation energy is relative to fcc Rh and hcp Zn."], "structure": {"cell": {"a": 5.185, "b": 3.958, "c": 7.902}, "sites": [["Rh", "4c", 0.1414, 0.25, 0.1182], ["Zn", "4c", 0.131, 0.25, 0.778], ["Zn", "4c", 0.1446, 0.25, 0.4444]], "relaxed_in": "r²SCAN", "before_relaxation": {"source": "a calculated one from the Open Quantum Materials Database", "space_group": "Pnma", "cell": {"a": 5.245, "b": 4.009, "c": 7.982}, "sites": [["Rh", "4c", 0.142, 0.25, 0.1189], ["Zn", "4c", 0.1316, 0.25, 0.7792], ["Zn", "4c", 0.1447, 0.25, 0.4454]]}}, "values": {"formation_energy_eV_per_atom": -0.419, "energy_above_hull_meV_per_atom": 9, "cohesive_energy_eV_per_atom": 3.21, "band_gap_eV": 0.0, "states_at_fermi_level_per_eV_per_atom": 0.32, "unenhanced_sommerfeld_coefficient_mJ_per_K2_per_mol_of_atoms": 0.74, "density_g_per_cm3": 9.57, "volume_Å3_per_atom": 13.51, "magnetic_order": "none", "dimensions_of_bonding": 3, "is_polar": false, "nearest_neighbours_Å": {"Rh–Zn": 2.57}, "neighbours": {"Rh": "10 Zn at 2.57 to 2.69 Å and 2 Rh at 3.09 Å", "Zn1": "5 Rh (2 at 2.57, 2 at 2.63 and 1 at 2.69 Å) and 7 Zn (5 at 2.63 to 2.65 and 2 at 3.01 Å)", "Zn2": "5 Rh at 2.58 to 2.66 Å and 7 Zn (5 at 2.63 to 2.65 and 2 at 3.01 Å)"}, "lowest_mixture_of_other_formulas": [{"formula": "Rh2Zn5", "space_group": "Pbam", "share_of_atoms": 0.667, "formation_energy_eV_per_atom": -0.411, "structure_is_by_analogy": true}, {"formula": "Rh3Zn4", "space_group": "R-3", "share_of_atoms": 0.333, "formation_energy_eV_per_atom": -0.451, "structure_is_from": "Alexandria"}], "energy_above_that_mixture_meV_per_atom": 5}, "notes_on_the_results": {"notes": ["The crystal lies 9 meV per atom above another structure of this formula, one from Alexandria in space group Cmcm. That structure has a formation energy of −0.428 eV per atom and 13.4 Å³ per atom, and is listed with 6 atoms in its primitive cell. On its own mesh of k-points, that structure's gap is zero in r²SCAN.", "No lower state came from starting with parallel spins."]}, "run_times": {"relaxation_and_ground_state": ["The learned potential PET-MAD, first guess at the structure, which DFT may not use (12 atoms): 13 s on 4 vCPUs (Intel Xeon).", "r²SCAN single point, 5 runs (12 atoms): from 9 s (210 k-points, light settings) to 18 s (560 k-points) on 4 vCPUs, summing to 72 s.", "r²SCAN relaxation (12 atoms, 240 k-points, 5 steps): 12 s on 16 vCPUs (AMD EPYC).", "r²SCAN single point with band energies (12 atoms, 288 k-points, bands at 250 k-points): 12 s on 16 vCPUs (AMD EPYC).", "Together these used 12 vCPU-minutes."]}}